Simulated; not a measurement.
{"fragment": "Cl", "formula": "Cl", "face": "Rh(211)", "about": "Part of a network of reactions for the thermal atomic layer deposition of Rh on itself. The slab was cut from the crystal at rev-vdW-DF2's lattice (a = 3.811 Å), and is 8.4 Å thick, with its lowest 50% of atoms held. It has (111) terraces three atoms wide, between (100) steps. In rev-vdW-DF2's tests of this slab with Cl, CO and an adatom, a finer k-mesh than the energies' moved an energy of adsorption by up to 0.02 eV (1.3%), a wider cell (where the site was the same) by 0.006 eV (0.4%), and more held layers by 0.03 eV (1.7%), where the percentages are of those energies' mean size. The clean slab has no moment in rev-vdW-DF2, but r²SCAN+rVV10 has a magnetic state that is 2 meV an atom lower, which isn't used.", "method": "Plane-wave PAW DFT. rev-vdW-DF2 made the structures and vibrations, from starts that learned potentials proposed, and r²SCAN+rVV10, optB88-vdW and RPBE are single points on those structures. optB88-vdW is close kin to rev-vdW-DF2, so their agreement shows little, and RPBE has no dispersion, so it binds large fragments too weakly. A star marks what is adsorbed. Each fragment is alone in its cell on a clean face, where a film that grows is crowded and rough. Energies are electronic, with no zero-point energy unless they say so. The slab is Rh72, with its lowest 36 atoms held, in a cell of 1.07 nm² by 22.5 Å, with a dipole correction. Its k-mesh is 2×2 shifted for structures and 3×3 for energies, which are extrapolated from a Gaussian smearing of 0.2 eV. Each energy had a search for lower electronic states. rev-vdW-DF2's also tested for a magnet, and the other methods have spin only where it found one. Free molecules and solids were relaxed in rev-vdW-DF2 too, in cells and meshes of their own, and each method has one cutoff for them and the slab. Atoms count as bonded within 1.22 times the sum of their covalent radii plus 0.1 Å, and hollows of different stacking aren't told apart. Wavenumbers are with the slab held still, so by the reduced mass the stretch of a bond to one of its atoms is too low, by up to about half where that atom is much the lighter.", "search": "The learned potential PET-MAD relaxed 32 starts, which were made by docking it at random sites. Another learned potential relaxed 48 more starts. DFT relaxed 2 of the proposed structures.", "known_errors": ["Against 9 binding energies of H, O and small molecules on Ru, Rh and Ir, derived from measurements, the mean absolute error was 0.33 eV (29% of the mean size) in rev-vdW-DF2, 0.49 (43%) in r²SCAN+rVV10, 0.33 (29%) in optB88-vdW and 0.29 (25%) in RPBE. In rev-vdW-DF2, all of them were too strong. RPBE's error is mostly that of NH₃ and two alkanes, which it binds too weakly or not at all. In rev-vdW-DF2, 7 differences between them of over 0.2 eV (0.61 on average) were 25% off, and 100% had the right sign. So rev-vdW-DF2 missed our pass mark (0.2 eV and 25%, with differences under 50% off and 85% right in sign). Trends between faces are barely tested. No measured case had a halogen, a precursor or a large ligand, or was on Mo or a compound.", "A random 75 early fragments were searched again, about three times as hard and from another seed. In rev-vdW-DF2 that found a state over 0.1 eV lower (3% of a mean formation energy) in 6 of them, by at most 0.8 eV. The larger ones among them had had about 50 to 65 starts on PET-MAD, where later ones have 112."], "adsorption_energy_eV": {"reaction": "Cl(g) → Cl*", "unpaired_electrons_in_the_gas": 1, "rev-vdW-DF2": -3.88, "r²SCAN+rVV10": -4.05, "optB88-vdW": -3.84, "RPBE": -3.4, "range": "0.65 eV, 17% of their mean size (0.21 eV without RPBE)", "signs": "agree"}, "formation_energy_eV": {"reaction": "HCl(g) → Cl* + 0.5 H2(g)", "rev-vdW-DF2": -1.6, "r²SCAN+rVV10": -1.78, "optB88-vdW": -1.63, "RPBE": -1.2, "range": "0.58 eV, 37% of their mean size (0.18 eV without RPBE)", "signs": "agree"}, "desorption": {"about": "Whole, by detailed balance with an ideal gas, assuming that every collision sticks with no barrier, on 15 sites a nm². It may react sooner. The adsorbate's atoms vibrate harmonically on a rigid slab, with imaginary modes and those under 50 cm⁻¹ raised to that, which understates the entropy of what is loosely bound.", "°C": [200, 300, 400], "rev-vdW-DF2_zero_point_change_on_adsorbing_eV": 0.03, "free_energy_of_adsorption_at_10_Pa_eV": {"rev-vdW-DF2": [-2.89, -2.69, -2.48], "r²SCAN+rVV10": [-3.06, -2.85, -2.65], "optB88-vdW": [-2.84, -2.64, -2.44], "RPBE": [-2.41, -2.21, -2.01]}, "log10_rate_constant_per_s": {"rev-vdW-DF2": [-26.7, -19.5, -14.5], "r²SCAN+rVV10": [-28.4, -21.0, -15.8], "optB88-vdW": [-26.2, -19.1, -14.2], "RPBE": [-21.6, -15.3, -11.0], "range": [6.8, 5.7, 4.8], "range_without_RPBE": [2.2, 1.9, 1.6]}}, "in_rev-vdW-DF2": {"bonded": "Cl to 2 Rh", "bonds_to_the_slab_Å": {"Cl1–Rh(s)": [2.35, 2.35]}, "bader_charge_e": -0.39, "work_function_eV": {"clean": 5.15, "with_it": 5.37}, "d_band_centre_of_the_bonded_atoms_when_clean_eV": -1.6, "largest_move_of_a_slab_atom_Å": 0.06, "wavenumbers_cm-1": "51 169 263", "poses_and_their_eV_above_it_on_the_structures_mesh": [["Cl to 2 Rh", 0.0], ["Cl to 3 Rh", 0.35]], "structure_Å": "Cl1 0.00 0.00 1.94; Rh(s) -1.21 0.70 0.04; Rh(s) 0.93 -1.04 0.04"}, "run_times": ["a search for a fragment's poses with the learned potential PET-MAD (73 atoms): 48 s on 16 vCPUs (AMD EPYC).", "relaxations with a learned potential, and not DFT (73 atoms): 4 s on one shared H100.", "rev-vdW-DF2 relaxation of a slab, 3 runs (72 to 73 atoms): 34 to 164 s each on 16 vCPUs (AMD EPYC, Intel Xeon).", "rev-vdW-DF2 single point on a slab, with a search for lower electronic states, 3 runs (72 to 73 atoms): 15 to 330 s each on 16 vCPUs (AMD EPYC).", "r²SCAN+rVV10 single point on a slab, with a search for lower electronic states, 2 runs (72 to 73 atoms): 139 to 393 s each on 16 vCPUs (AMD EPYC, Intel Xeon).", "optB88-vdW single point on a slab, with a search for lower electronic states, 2 runs (72 to 73 atoms): 33 to 61 s each on 16 vCPUs (AMD EPYC).", "RPBE single point on a slab, with a search for lower electronic states, 2 runs (72 to 73 atoms): 38 to 110 s each on 16 vCPUs (AMD EPYC, Intel Xeon).", "rev-vdW-DF2 force constants of an adsorbate by finite differences in the DFT code (73 atoms): 145 s on 16 vCPUs (AMD EPYC)."]}